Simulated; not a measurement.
{"property": "core-level binding energies and their shifts (XPS)", "surface": "bare Cu(100)", "species": "F2 (fluorine), after a reaction on the surface. It is split into 2 × F (bonded to the surface's Cu). Within the adsorbate 1 F–F bond opened.", "structure_from": "r²SCAN+rVV10 in our DFT code relaxed it, after a search with a learned potential. That search was for the whole adsorbate and met this product on the way, so other products may lie lower, and the barrier to it wasn't calculated. In that functional it lies at -6.71 eV from the clean slab and the free adsorbate.", "series": ["Core levels of the products of the adsorption of fluorinating gases on bare Cu(100), changing the gas"], "slab": "The slab was cut from the bulk crystal, with 4 atomic layers. The lowest 2 are held at the bulk's places. Here its cell has 64 Cu and 2 F in all, on 1.01 nm², which makes 0.99 of the added species per nm².", "definition": "A binding energy is the energy that takes one electron out of that atom's core shell, with the other electrons relaxed and the nuclei held, as in the main line of an X-ray photoelectron spectrum (XPS). It counts from the Fermi level. For a shift from a gas, the clean face's work function is added. A shift is this line less the other, so that a positive one is a higher binding energy. Its initial-state part is the change in the depth of the shell's Kohn–Sham level without a hole, and its final-state part is the rest, which is negative where the hole is better screened. Satellites, multiplets and vibrations are left out.", "method": "Plane-wave PAW DFT in VASP 6.6.1, in r²SCAN, RPBE and PBEsol, all on that one structure, with a cutoff of 450 eV, real-space projectors, Gaussian smearing of 0.15 eV, a shifted 4×4 mesh, and the Coulomb kernel cut off across the vacuum. The PAW files are Cu and F. Each energy is the difference of two self-consistent total energies, with and without the hole (ΔSCF). The hole is spherical and has no spin, and the rest of the core is frozen. The runs have no spin. The electron goes to the Fermi level. Our own classical correction, for a charge and its mirror image with the calculated dipole, takes out the repulsion of the hole's periodic images. Charges are Bader's, from critic2, and count the hole's own. They're only a rough guide to a shift, since a hole makes its atom's basin swell, and the border between two atoms of one element moves easily. So a species' gain of Bader electrons overstates what the hole draws from the slab, most of all where its atom is bonded to the surface. A bond here is a distance within about 0.4 Å of the sum of two covalent radii.", "scale": "The calculation gives only differences, so each functional is made to match one measured line of each element, which no shift depends on: F 1s at 694.31 eV in HF gas (as given by Beach, 1985); Cu 2p3/2 at 932.7 eV from the Fermi level in copper (as given by the X-Ray Data Booklet).", "known_errors": "Our lab check was on faces of metals, clean and with atoms or small molecules. r²SCAN missed 19 measured shifts of the substrate's own top atoms by 0.07 eV on average, or 20% of their mean size (RPBE by 0.06 eV and PBEsol by 0.06 eV), and by 0.1 at most, and had the right sign in 15 of the 15 of 0.2 eV or more. It missed 34 binding energies by 0.20 eV on average, or 0.05% (RPBE by 0.26 eV and PBEsol by 0.27 eV), and by 0.7 at most. In a change of those from one species or surface to another it missed by 0.29 eV, or 23% of the changes' mean size. That met our own marks. It had no case like this one, with such a species on this sort of substrate, so these values' errors may be larger. On the molecules by which we chose the PAW files, r²SCAN's shifts differed on average from those of all-electron PySCF, whose whole core relaxes, by 0.03 eV for F (3%; 8 molecules; 0.01 eV in the final-state part alone) and 0.09 eV for Cu (16%; 3 molecules; 0.10 eV in the final-state part alone). In tests on Al, Cu or Ru, a line moved by 0.02 eV on average and 0.07 at most with the holes twice as far apart, at the same coverage (6 holes, in PBEsol); by 0.01 eV on average and 0.02 at most with a finer k-mesh (6 holes, in PBEsol); by 0.04 eV on average and 0.14 at most with a cutoff of 600 eV and exact projectors (6 holes, in r²SCAN). At the top of a tall species the holes' distance moved one by 0.11 eV. No thicker slab of a metal was tested. No shift of a surface species from a free molecule was checked against measurements, and such a one also has the error of the face's vacuum level. The lines are for this coverage, and include the field of the species in the other cells. In three PBEsol tests outside metals, a quarter of the coverage moved a line by 0.14 to 0.37 eV, or 14 to 27% of the species' change to the vacuum level. A line also depends on its structure: bonds 0.02 Å shorter moved one molecule's Hf 4f by 0.22 eV.", "substrate": {"about": "Its own lines are of a hole in a supercell of 64 atoms of the bulk crystal, at the slab's calculated lattice. The scales' crystals have lattices of their own, so even a pure metal's line can differ a little from the one that sets its scale.", "binding_energy_eV": {"Cu 2p3/2": {"r²SCAN": 932.8, "RPBE": 932.81, "PBEsol": 932.81}}, "clean_face's_work_function_eV": {"r²SCAN": 4.59, "RPBE": 4.37, "PBEsol": 4.68}, "work_function_with_the_species_in_r²SCAN_eV": 5.14}, "lines": [{"line": "F 1s", "atom": "F1", "which_is": "F, bonded to 2 Cu of the surface", "atoms_like_it_with_itself": 2, "bond_lengths_ang": {"surface Cu": [1.93, 1.93]}, "height_over_the_clean_face's_outermost_heavy_atom_ang": 1.5, "binding_energy_eV": {"r²SCAN": 682.8, "RPBE": 682.83, "PBEsol": 682.9}, "shifts": [{"from": "free F2's F bonded to F", "eV": {"r²SCAN": -9.36, "RPBE": -9.47, "PBEsol": -9.26}, "initial-state_part_in_r²SCAN_eV": -4.52, "final-state_part_in_r²SCAN_eV": -4.84}], "in_r²SCAN": {"bader_charge_without_and_with_the_hole_e": [-0.7, -0.04], "species'_gain_of_bader_electrons_with_the_hole": 0.37, "correction_for_the_hole's_images_already_included_eV": -0.01}}, {"line": "Cu 2p3/2", "atom": "Cu2", "which_is": "surface Cu bonded to 8 Cu, and to F of the species", "atoms_like_it_with_itself": 4, "bond_lengths_ang": {"Cu": "2.47 to 2.68", "species F": [1.93]}, "height_over_the_clean_face's_outermost_heavy_atom_ang": 0.1, "binding_energy_eV": {"r²SCAN": 932.16, "RPBE": 932.17, "PBEsol": 932.17}, "shifts": [{"from": "the substrate's own line", "eV": {"r²SCAN": -0.64, "RPBE": -0.64, "PBEsol": -0.64}, "initial-state_part_in_r²SCAN_eV": -0.75, "final-state_part_in_r²SCAN_eV": 0.11}], "in_r²SCAN": {"bader_charge_without_and_with_the_hole_e": [0.25, 0.73], "correction_for_the_hole's_images_already_included_eV": 0.0}}], "agreement_of_the_functionals": {"shifts_whose_sign_they_agree_on": 2, "shifts_whose_sign_they_disagree_on": 0, "their_mean_span": "0.11 eV, or 2% of the shifts' mean size"}, "clean_face's_top_atoms'_binding_energies_in_r²SCAN_eV": ["Cu bonded to 8 Cu, 0.0 Å deep: 932.43", "Cu bonded to 12 Cu, 1.7 Å deep: 932.76"], "structure": {"about": "In Å, with z along the outward normal. The atoms with lines are numbered, and the rest of the species and the slab's nearest atoms follow.", "cell_ang": [[10.07, 0.0, 0.0], [0.0, 10.07, 0.0], [0.0, 0.0, 17.0]], "atoms": ["F1 0.00 0.00 0.00", "Cu2 2.80 -1.34 -1.38", "F 3.01 0.00 0.00", "Cu 0.22 -1.34 -1.38", "Cu 0.22 1.34 -1.38", "Cu 2.80 1.34 -1.38", "Cu 2.76 -3.80 -1.48", "Cu 4.01 -2.51 -3.20", "Cu 1.51 -2.48 -3.17", "Cu 5.32 -1.27 -1.49", "Cu 4.01 0.00 -3.20", "Cu 1.51 0.00 -3.17", "Cu 5.32 1.27 -1.49", "Cu 7.76 -1.27 -1.49", "Cu 7.76 1.27 -1.49", "Cu -1.00 0.00 -3.20", "Cu 5.28 -3.78 -1.47", "Cu 0.25 -3.80 -1.48"]}, "run_times": ["the ground state of a slab in VASP, in PBEsol and then RPBE and then r²SCAN (66 atoms): 1,787 s on 16 vCPUs (Intel Xeon).", "a core hole of a slab in VASP, in PBEsol and then RPBE and then r²SCAN, 2 runs (66 atoms): 1,446 to 2,001 s each on 16 vCPUs (AMD EPYC, Intel Xeon)."]}